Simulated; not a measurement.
{"formula": "Sc3GaN", "space_group": "Pm-3m", "property": "Bader charges", "method": {"name": "r²SCAN, with Bader's analysis of the density", "program": "our DFT code", "known_error": "In our tests on over 100 crystals, our DFT code's and VASP's mean charges of an element differed by 0.01 e in the median, and by about 0.3 e at most, in perchlorates, where our DFT code's match a calculation with all the electrons."}, "notes": ["A Bader charge is not an oxidation state: in a salt it's usually smaller, and in an alloy it also counts how the atoms share the space.", "Our own script averages the atoms' charges, and gives any maximum of the density on a bond between two like atoms of a non-metal or metalloid to those atoms.", "Electrons between the atoms, as in an electride, count as an atom's unless the density has a maximum there."], "values": {"mean_charges_e": {"Sc": 1.48, "Ga": -2.36, "N": -2.08}, "mean_basin_volumes_Å3": {"Sc": 11.7, "Ga": 34.1, "N": 14.2}}, "structure": {"cell": {"a": 4.369}, "sites": [["Sc", "3c", 0, 0.5, 0.5], ["Ga", "1a", 0, 0, 0], ["N", "1b", 0.5, 0.5, 0.5]], "relaxed_in": "r²SCAN", "starting_structure": "a calculated one, made by putting other elements into a structure from the Materials Project or the Crystallography Open Database and relaxing it with the learned potential PET-OMat"}, "ground_state": {"method": "r²SCAN", "program": "our DFT code", "energy_above_hull_meV_per_atom": 0, "magnetic_order": "none"}, "run_times": {"this_property": ["Our DFT code, r²SCAN single point with Bader charges (5 atoms, 11×11×11 k-mesh): 6 s on 4 vCPUs (AMD EPYC)."]}}